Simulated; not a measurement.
{"formula": "ZrSnCl6", "space_group": "R-3", "property": "band gap", "method": {"name": "HSE06, without phonons or spin–orbit coupling, but for the values that name the coupling", "program": "dft", "known_error": "In our tests on 31 oxides and halides of Zn, Cd, Ga, In, Ge, Sn or Sb, HSE06's gap was nearly always narrower than the measured one, by 0.55 eV on average."}, "notes": ["The change that spin–orbit coupling makes to the gap is from HSE06 made self-consistent with it.", "Coordinates of k are in the reciprocal axes of the conventional cell."], "caution": "The crystal's structure or ground state is in some doubt; see the notes after the results.", "structure": {"cell": {"a": 6.444, "c": 17.99}, "sites": [["Zr", "3a", 0, 0, 0], ["Sn", "3b", 0, 0, 0.5], ["Cl", "18f", 0.0275, 0.328, 0.9214]], "relaxed_in": "r²SCAN+rVV10", "starting_structure": "a calculated one from the Alexandria database"}, "values": {"band_gap_eV": 3.09, "gap_type": "indirect", "valence_top_at": "zone-boundary point k = (0, 0, 1.5)", "conduction_bottom_at": "zone-boundary point k = (0.5, 0, 0.5)", "least_direct_gap_eV": 3.19, "least_direct_gap_at": "zone-boundary point k = (0.5, 0, 0.5)", "band_gap_with_spin_orbit_eV": 3.07, "least_direct_gap_with_spin_orbit_eV": 3.16}, "ground_state": {"method": "r²SCAN+rVV10", "program": "dft", "energy_above_hull_meV_per_atom": 17, "band_gap_eV": 2.43, "band_gap_with_spin_orbit_eV": 2.4, "magnetic_order": "none"}, "notes_on_the_results": {"notes": ["The remaining notes are on the crystal's structure and ground state.", "Another structure of this formula, one built by analogy with a form of HfSnCl₆, in space group P-31c, lies 7 meV per atom below the crystal."]}, "run_times": {"this_property": ["HSE06 single point with band energies, 2 runs (8 atoms): 8 s (16 k-points, bands at 3 k-points) and 9 s (50 k-points, bands at 5 k-points) on 16 vCPUs (AMD EPYC).", "HSE06+SOC single point with band energies (8 atoms, 16 k-points, bands at 3 k-points): 60 s on 16 vCPUs (Intel Xeon).", "Together these used 21 vCPU-minutes."]}}